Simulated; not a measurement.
{"formula": "ZrGeO4", "space_group": "I4_1/amd", "property": "surface energy and band edges", "of": {"face": "(1 0 0)", "termination": "O, with ZrGeO2 at 1.26 Å beneath it as cut"}, "method": {"name": "r²SCAN on a slab, with HSE06 for the band edges that are marked so", "program": "dft", "known_error": "In our tests on ten faces, ionisation energies were on average 0.4 eV off in HSE06 and 0.8 in r²SCAN, and up to 1.1 and 1.7 too low (MgO), and seven faces' affinities 0.3 and 0.4 eV off on average, and up to 0.9 and 1.2; the surface energy is untested."}, "notes": ["The band edges are the crystal's own, and leave out the face's states in the gap.", "The cut breaks 9.5 Zr–O (2.13 Å) bonds per nm², for the two new faces together.", "The slab is bare and stoichiometric. A learned potential (PET-OMat) chose its cut and starting positions, from which r²SCAN relaxed it, with its middle held. A reconstruction may have been missed.", "The remaining notes are on the crystal's structure and ground state.", "The gap in r²SCAN is typically 20 to 30% too narrow, by our tests."], "caution": "The crystal's structure or ground state is in some doubt; see the notes after the results.", "values": {"surface_energy_J_per_m2": 0.97, "ionisation_energy_eV": 8.13, "electron_affinity_eV": 3.01, "ionisation_energy_hse06_eV": 8.95, "electron_affinity_hse06_eV": 2.64, "gap_at_face_eV": 4.27, "filled_surface_states_above_valence_top_eV": 0.56, "empty_surface_states_below_conduction_bottom_eV": 0.29, "tensile_surface_stress_averaged_over_directions_N_per_m": 2.9, "outer_atoms_move_out_from_slab_middle_A": {"O": -0.06}}, "structure": {"origin_choice": 2, "cell": {"a": 6.712, "c": 6.276}, "sites": [["Zr", "4a", 0, 0.75, 0.125], ["Ge", "4b", 0, 0.25, 0.375], ["O", "16h", 0, 0.0626, 0.1828]], "relaxed_in": "r²SCAN", "starting_structure": "a calculated one from the Open Quantum Materials Database", "slab": {"atoms": 72, "thickness_A": 20.1, "surface_cell": {"a": 6.28, "b": 6.71, "gamma": 90.0}}}, "ground_state": {"method": "r²SCAN", "program": "dft", "energy_above_hull_meV_per_atom": 20, "magnetic_order": "none"}, "notes_on_the_results": {"notes": ["The remaining notes are on the crystal's structure and ground state.", "The crystal lies 20 meV per atom above another structure of this formula, a measured one (COD 1542115) in space group I4_1/a."]}, "run_times": {"this_property": ["The learned potential PET-OMat, first guess at the structure, which DFT may not use (12 atoms): 9 s on 4 vCPUs (AMD EPYC).", "The learned potential PET-OMat, screening and relaxations of candidate slabs, 3 runs (at most 128 atoms): from 88 s (1 face) to 9.6 min (13 faces) on 16 vCPUs (AMD EPYC), summing to 13 min.", "r²SCAN relaxation in a fixed cell, 6 runs (9 k-points, cell with vacuum): from 10 s (36 atoms, 5 steps) to 21 s (60 atoms, 5 steps) on 16 vCPUs, summing to 88 s.", "r²SCAN single point, 7 runs: from 5 s (12 atoms, 96 k-points) to 25 s (48 atoms, 12 k-points, cell with vacuum) on 4 vCPUs (AMD EPYC), summing to 1.7 min.", "r²SCAN single point, 5 runs (cell with vacuum): from 13 s (36 atoms, 16 k-points) to 24 s (72 atoms, 12 k-points) on 16 vCPUs (AMD EPYC), summing to 85 s.", "r²SCAN single point with band energies, 3 runs (cell with vacuum): from 33 s (60 atoms, 16 k-points, bands at 24 k-points) to 46 s (60 atoms, 16 k-points, bands at 38 k-points) on 16 vCPUs (AMD EPYC), summing to 2.0 min.", "r²SCAN single point with band energies, 2 runs (12 atoms, bands at 1 k-point): 3 s (32 k-points) and 3 s (45 k-points) on 4 vCPUs (AMD EPYC).", "HSE06 single point with band energies (12 atoms, 32 k-points, bands at 1 k-point): 8 s on 16 vCPUs (AMD EPYC).", "HSE06 single point, 3 runs (cell with vacuum): from 31 s (36 atoms, 9 k-points) to 42 s (48 atoms, 4 k-points) on 16 vCPUs (AMD EPYC), summing to 1.9 min.", "Together these used 5.5 vCPU-hours.", "These runs were for 3 cuts of its faces together."]}}